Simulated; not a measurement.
{"formula": "MgCdZn2Se4", "space_group": "I-42m", "property": "point defect", "of": {"defect": "Li on Mg's site"}, "method": {"name": "r²SCAN+rVV10 supercell at one k-point, searched from several starting structures in PBEsol, corrected for its size, and set against HSE06's band edges", "program": "VASP 6.6.1, with our DFT code for the band edges and the permittivity, and pydefect 0.10.1 for the correction", "known_error": "Twenty-four acceptors' levels were 0.26 eV from measured ones on average, and mostly too deep, and localised holes were up to 0.8 eV too deep; formation energies were 0.5 eV off for Schottky and Frenkel pairs, nearly all in halides, and a like calculation of neutral oxygen vacancies was 0.8 eV off."}, "notes": ["Charges from +1 to −1 were calculated, in a supercell of 48 atoms whose images lie 10.9 Å apart. There, at one mean-value k-point, away from Γ, VASP relaxed nine defect structures with PBEsol, and then, with r²SCAN+rVV10, the best at each charge that the defect held. A relaxation stops, often at its first step in the second functional, once it is predicted to gain under 4 meV more in the first or 8 meV in the second, and that gain is counted. One that runs out of steps may have up to 50 meV left. The size correction (after Kumagai and Oba) uses a static permittivity of 8.7 to 8.8 by axis.", "The remaining notes are on the crystal's structure and ground state.", "The gap in r²SCAN+rVV10 is typically 20 to 30% too narrow, by our tests."], "caution": "Some of these results are doubtful; see the notes after them.", "structure": {"cell": {"a": 5.795, "c": 11.774}, "sites": [["Mg", "2a", 0, 0, 0], ["Cd", "2b", 0, 0, 0.5], ["Zn", "4d", 0, 0.5, 0.25], ["Se", "8i", 0.2438, 0.2438, 0.1343]], "relaxed_in": "r²SCAN+rVV10", "starting_structure": "a calculated one from the Alexandria database"}, "values": {"host_band_gap_eV": 2.43, "stable_charges": [0, -1], "further_charges_may_be_stable": true, "transition_levels": [{"charges": "0/-1", "above_valence_band_eV": 0.4, "below_conduction_band_eV": 2.03}], "formation_energy_with_fermi_level_at_valence_band_top_eV": {"+1": 1.01, "0": 0.95, "-1": 1.35}, "formation_energy_with_fermi_level_in_mid_gap_eV": 0.13, "growth_for_these_energies": {"favours_the_defect": "most", "chemical_potentials_from_elements_at_0_K_eV": {"Li": -2.1, "Mg": -2.88}, "in_equilibrium_with": ["the phases into which the crystal would decompose, in its place", "solid MgSe from the Materials Project", "solid Li₂Se from the Materials Project", "solid MgSe₂ from the Materials Project"]}, "unpaired_electrons": {"0": 1, "-1": 0}}, "ground_state": {"method": "r²SCAN+rVV10", "program": "our DFT code", "energy_above_hull_meV_per_atom": 22, "magnetic_order": "none"}, "notes_on_the_results": {"notes": ["Aligned by the mean electrostatic potential, HSE06's valence-band top lies 0.32 eV below r²SCAN+rVV10's, and its conduction-band bottom 0.21 eV above r²SCAN+rVV10's, whose gap is 1.90 eV with the supercell's settings. Unless it is said below, a deep level stays put while those edges move, so its depth changes by that edge's shift.", "At the level (0/−1) the hole is localised on a single Se (one with 1 Cd, 1 Li and 2 Zn neighbours), though it is at the point of spreading. Its energy is taken from the orbital that it empties, in the distorted cell with that orbital filled, since r²SCAN would spread it out, and moves with the valence-band top from r²SCAN to HSE06. In our tests holes that spread this far over their neighbours came out 0.2 to 0.3 eV too deep in a cell of the usual size. It isn't known whether the defect can turn positive, since no starting structure put a second hole into the first one's distortion.", "At a charge of −1, it has 4 Se at 2.47 Å, where Mg had 4 Se at 2.55 Å. At a charge of 0 the defect has the localised hole. 42% of its orbital is on one Se, with 20% in all on two more Se nearby. The first Se's 2 bonds to Zn, of 2.43 Å, lengthen by 0.05 Å, its bond to Li, of 2.47 Å, lengthens by 0.26 Å, and its bond to Cd, of 2.61 Å, lengthens by 0.07 Å. The Se moves 0.20 Å relative to those neighbours.", "At a charge of +1 it or the atoms near it can rearrange, but the best such structure that was found misses being stable by 0.07 eV where it comes nearest: it has 4 Se at 2.38 to 2.55 Å, where Mg had 4 Se at 2.55 Å, and lies 0.4 Å off the site, and 2 Se atoms have moved 0.8 Å off their sites, and two Se have formed a bond of 2.45 Å.", "These energies put the crystal 22 meV per atom above its competing phases of other formulas, which is within the functional's error, so it is taken as level with them, which narrows the chemical potentials' range or fixes them.", "The following capture's numbers are only for information, and aren't settled, since the carrier is loosely trapped, and in GaN such a one's emission came out 0.8 eV too low. At a charge of 0 the defect can capture an electron from the conduction-band bottom, which frees 2.03 eV. The atoms then move, by 3.3 amu^½ Å in mass-weighted distance, and give 0.32 eV to phonons, so the emission peaks at 1.72 eV. Of that relaxation, 0.10 eV is the correction for the cell's size, mostly for the ions' polarisation beyond it. The motion and its forces are only those within the cell. By the forces that set off that motion, the phonons' mean energy is 27 meV, and so the Huang–Rhys factor is 12. That makes the band 0.22 eV wide at half its height in the cold, and 0.31 eV at 300 K. The two states' parabolas cross 2.3 eV up, which is the classical barrier to capture without light. Any error in HSE06's gap passes into these energies.", "With the Fermi level less than 1.09 eV below the conduction-band bottom its energy is below zero, so it would form until it had pushed the Fermi level back.", "Only the nearest neighbours are listed, so longer bonds may be left out. HSE06 often makes so wide a gap too narrow, by a few tenths of an eV or, in the widest, by over 2 eV, so levels may lie further from one edge or both than is given, and one just inside the true gap may be missed. The edges' error also passes into the formation energies of charged states, and of those with a shallow or localised carrier."]}, "run_times": {"this_property": ["Our DFT code, r²SCAN single point, 2 runs (8 atoms): 9 s (75 k-points) and 13 s (200 k-points) on 4 vCPUs (AMD EPYC).", "Our DFT code, r²SCAN single point with band energies, 2 runs (8 atoms, 75 k-points): 9 s (bands at 3 k-points) and 21 s (bands at 49 k-points) on 4 vCPUs (AMD EPYC).", "Our DFT code, HSE06 single point with band energies (8 atoms, 75 k-points, bands at 1 k-point): 51 s on 16 vCPUs (AMD EPYC).", "Our DFT code, r²SCAN single point with band energies (8 atoms, 5×5×5 k-mesh, bands at 4 k-points): 11 s on 4 vCPUs (AMD EPYC).", "Our DFT code, r²SCAN DFPT Γ-point phonons, permittivity and Born charges with their ground state (8 atoms, 75 k-points, 6×6×6 k-mesh for the density and further k-points of its own for the field's response): 40 s on 16 vCPUs (AMD EPYC).", "pydefect, finite-size charge corrections, 14 runs: 2 to 4 s each on 4 vCPUs (AMD EPYC), summing to 42 s.", "Its runs, timed or not, include those on the perfect crystal, and any on an element, but not those behind its hull of competing phases."]}}